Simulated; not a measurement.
{"formula": "NiCoF4", "space_group": "Cmmm", "property": "dielectric response", "method": {"name": "r²SCAN+U (U = 2.4 eV on Ni and 2.3 eV on Co) finite displacements for the vibrations and the Born charges, by forces and Berry phases, and HSE06 perturbation theory for the electronic permittivity, at 0 K, in its magnetic order", "program": "dft", "known_error": "In our tests of this method on magnetic insulators in which HSE06 gave a value, most of them with a U, the electronic permittivity was typically 5% from the measured one (12 crystals, whose mean errors reached 10%), and the static one typically 7% (15, many measured at room temperature, whose mean errors reached 21%)."}, "notes": ["Perturbation theory here doesn't take r²SCAN with spin, so the electronic permittivity is HSE06's, on the same structure.", "The indices and the reflectance, at normal incidence, hold well below the gap and above the vibrations, and the polarisability is by Clausius and Mossotti's relation. A single permittivity is a mean over directions, and the single index and the reflectance follow from the mean electronic permittivity. The principal indices are listed lowest first, and the birefringence is their spread.", "Tensors have x along a and y in the plane of a and b, and a Born tensor is that of the atom at its site's listed position, with a row for each direction of the field. An element's sites are numbered in the structure's order.", "The listed frequencies are harmonic, at Γ and transverse, with each degenerate set given once. Stability away from Γ wasn't calculated.", "The remaining notes are on the crystal's structure and ground state.", "In our tests on five chlorides and bromides, the gap in r²SCAN with a U was up to 1.5 eV too narrow. We have tested no fluoride, whose gap may be several eV too narrow.", "r²SCAN+U can choose the wrong magnetic order, or give one to a crystal that really has none."], "structure": {"cell": {"a": 6.607, "b": 6.631, "c": 3.127}, "sites": [["Ni", "2a", 0, 0, 0], ["Co", "2c", 0.5, 0, 0.5], ["F", "4g", 0.3013, 0, 0], ["F", "4j", 0, 0.1943, 0.5]], "relaxed_in": "r²SCAN+U (U = 2.4 eV on Ni and 2.3 eV on Co)", "starting_structure": "a calculated one from the Alexandria database"}, "values": {"static_permittivity": 5.28, "electronic_permittivity": 2.43, "ionic_permittivity": 2.84, "refractive_index": 1.56, "principal_refractive_indices": [1.548, 1.552, 1.579], "birefringence": 0.031, "reflectance_below_the_gap": 0.048, "electronic_polarisability_Å3_per_formula_unit": 5.29, "static_permittivity_tensor": [[5.4, 0, 0], [0, 5.44, 0], [0, 0, 4.99]], "electronic_permittivity_tensor": [[2.41, 0, 0], [0, 2.4, 0], [0, 0, 2.49]], "born_charges_e": [{"site": "Ni", "mean": 2.16, "tensor": [[2.26, 0, 0], [0, 1.87, 0], [0, 0, 2.33]]}, {"site": "Co", "mean": 2.23, "tensor": [[2.02, 0, 0], [0, 2.37, 0], [0, 0, 2.31]]}, {"site": "F1", "mean": -1.1, "tensor": [[-1.51, 0, 0], [0, -0.62, 0], [0, 0, -1.16]]}, {"site": "F2", "mean": -1.1, "tensor": [[-0.63, 0, 0], [0, -1.5, 0], [0, 0, -1.17]]}], "infrared_active_frequencies_cm-1": [159, 198, 206, 276, 290, 363, 394, 423, 432], "permittivity_that_each_adds": [0.0, 0.52, 0.54, 0.05, 0.04, 0.75, 0.09, 0.43, 0.44], "other_optical_frequencies_cm-1": [57, 235, 282, 294, 398, 526], "highest_polar_longitudinal_frequency_cm-1": 549}, "ground_state": {"method": "r²SCAN+U", "program": "dft", "energy_above_hull_meV_per_atom": 1, "magnetic_order": "ferrimagnetic"}, "notes_on_the_results": {"notes": ["Of the 2.84 that the ions add to the mean permittivity, 0.75 comes from the vibration at 363 cm⁻¹ (kinetic energy 63% F and 27% Ni), 0.54 from that at 206 cm⁻¹ (79% F and 15% Ni) and 0.52 from that at 198 cm⁻¹ (69% F and 31% Co). The polar vibrations' mean frequency, weighted by what each adds and taken over inverse squares, is 274 cm⁻¹.", "The lowest optical vibration's kinetic energy is 100% F, and the highest one's 100% F.", "The structure's symmetry forbids piezoelectricity.", "For comparison, the crystal was relaxed again and calculated wholly in PBEsol, with a U of 3.32 eV on Co and 6.2 eV on Ni. Its volume there is the same. Its gap on the k-mesh is then 3.19 eV. That gives a mean electronic permittivity of 2.72 and a static one of 5.73, with the lowest vibration at 63 cm⁻¹. That relaxation, and any run in PBEsol with phonons or Berry phases, count in this record's times, but not in its values."]}, "run_times": {"this_property": ["r²SCAN+U finite-difference Γ-point phonons with their ground state (6 atoms, 128 k-points, spin-polarised): 59 s on 16 vCPUs (AMD EPYC).", "r²SCAN+U single point with Berry-phase polarisation, 11 runs (6 atoms, 200 k-points, spin-polarised): 8 to 57 s each on 4 vCPUs (AMD EPYC), summing to 3.8 min.", "HSE06 single point (6 atoms, 45 k-points, spin-polarised): 21 s on 16 vCPUs (AMD EPYC).", "HSE06 DFPT permittivity and Born charges with their ground state (6 atoms, 45 k-points, further k-points of its own for the field's response, spin-polarised): 42 s on 16 vCPUs (AMD EPYC).", "PBEsol+U single point, 5 runs (6 atoms, spin-polarised): from 5 s (64 k-points, light settings) to 9 s (512 k-points) on 4 vCPUs (AMD EPYC), summing to 33 s.", "PBEsol+U search for the lowest filling of the orbitals, 2 runs (6 atoms, 45 k-points, spin-polarised, light settings): 3 to 8 s each on 4 vCPUs (AMD EPYC).", "PBEsol+U relaxation (6 atoms, 128 k-points, spin-polarised, 5 steps): 11 s on 4 vCPUs (AMD EPYC).", "PBEsol+U single point with band energies, 2 runs (6 atoms, 512 k-points, spin-polarised): 8 s (bands at 21 k-points) and 15 s (bands at 154 k-points) on 4 vCPUs (AMD EPYC).", "PBEsol+U DFPT Γ-point phonons, permittivity and Born charges with their ground state (6 atoms, 128 k-points, spin-polarised): 3.0 min on 4 vCPUs (AMD EPYC).", "Together these used 65 vCPU-minutes."]}}